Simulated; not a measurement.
{"formula": "Sr3GaN3", "space_group": "P6_3/m", "property": "point defect", "of": {"defect": "interstitial H"}, "method": {"name": "r²SCAN supercell at one k-point, searched from several starting structures in PBEsol, corrected for its size, and set against HSE06's band edges", "program": "VASP 6.6.1, with our DFT code for the band edges and the permittivity, and pydefect 0.10.1 for the correction", "known_error": "Hydrogen's levels were 0.07 eV from measured ones on average in eight semiconductors; formation energies were 0.5 eV off for Schottky and Frenkel pairs, nearly all in halides, and a like calculation of neutral oxygen vacancies was 0.8 eV off."}, "notes": ["Charges from +1 to −1 were calculated, in a supercell of 84 atoms whose images lie 10.8 Å apart. There, at one mean-value k-point, away from Γ, VASP relaxed nine defect structures with PBEsol, and then, with r²SCAN, the best at each charge that the defect held. A relaxation stops, often at its first step in the second functional, once it is predicted to gain under 4 meV more in the first or 8 meV in the second, and that gain is counted. One that runs out of steps may have up to 50 meV left. The size correction (after Kumagai and Oba) uses a static permittivity of 13.7 to 14.3 by axis.", "Only its likeliest places were calculated, so a lower one may have been missed. Only the nearest neighbours are listed, so longer bonds may be left out."], "structure": {"cell": {"a": 7.57, "c": 5.408}, "sites": [["Sr", "6h", 0.358, 0.0719, 0.25], ["Ga", "2c", "1/3", "2/3", 0.25], ["N", "6h", 0.0956, 0.693, 0.25]], "relaxed_in": "r²SCAN", "starting_structure": "a measured one from the Crystallography Open Database"}, "values": {"host_band_gap_eV": 1.42, "stable_charges": [1, 0], "transition_levels": [{"charges": "+1/0", "above_valence_band_eV": 1.41, "below_conduction_band_eV": 0.02, "kind": "shallow donor"}], "formation_energy_with_fermi_level_at_valence_band_top_eV": {"+1": -0.95, "0": 0.45, "-1": 2.02}, "formation_energy_with_fermi_level_in_mid_gap_eV": -0.24, "growth_for_these_energies": {"favours_the_defect": "most", "chemical_potentials_from_elements_at_0_K_eV": {"H": -0.77}, "in_equilibrium_with": ["N₂ gas at 1000 K and 1 bar", "solid SrGa₂ from the Materials Project", "solid SrNH from the Materials Project"]}}, "ground_state": {"method": "r²SCAN", "program": "our DFT code", "energy_above_hull_meV_per_atom": 0, "magnetic_order": "none"}, "notes_on_the_results": {"notes": ["Aligned by the mean electrostatic potential, HSE06's valence-band top lies 0.47 eV below r²SCAN's, and its conduction-band bottom 0.06 eV above r²SCAN's, whose gap is 0.89 eV with the supercell's settings. Unless it is said below, a deep level stays put while those edges move, so its depth changes by that edge's shift.", "The level (+1/0) is shallow: no deeper state of its electron was found by a search that began in PBEsol, and a hydrogen-like model with a calculated band mass of 0.24 free-electron masses binds it by roughly 0.017 eV. No negative state was found to be stable in the gap (though the crossing (+1/−1) lies only 0.06 eV inside the conduction band).", "At a charge of +1, it has 1 N at 1.04 Å.", "At a charge of −1 it or the atoms near it can rearrange, but the best such structure that was found misses being stable by 0.14 eV where it comes nearest: it has 6 Sr at 2.70 Å and 6 N at 3.15 Å.", "From H₂ gas at 1000 K and 1 bar, whatever else that would form, H⁺ costs −1.02 eV with the Fermi level at the valence-band top.", "H₂ and N₂ are taken as no richer than at 1000 K and 1 bar, and all else is at 0 K. With the Fermi level less than 0.95 eV above the valence-band top its energy is below zero, so it would form until it had pushed the Fermi level back.", "The remaining notes are on the crystal's structure and ground state.", "At its size, the gap in r²SCAN is typically 20 to 40% too narrow, by our tests, and can be under half the real one."]}, "run_times": {"this_property": ["Our DFT code, r²SCAN single point (14 atoms, 45 k-points): 5 s on 4 vCPUs (Intel Xeon 6975P-C).", "Our DFT code, HSE06 single point with band energies (14 atoms, 80 k-points, bands at 1 k-point): 49 s on 16 vCPUs (AMD EPYC).", "Our DFT code, r²SCAN single point with band energies (14 atoms, 96 k-points, bands at 4 k-points): 10 s on 4 vCPUs (AMD EPYC).", "Our DFT code, r²SCAN DFPT Γ-point phonons, permittivity and Born charges with their ground state (14 atoms, 96 k-points, further k-points of its own for the field's response): 2.0 min on 4 vCPUs (AMD EPYC 9R45).", "pydefect, finite-size charge corrections, 12 runs: 2 to 4 s each on 4 vCPUs (AMD EPYC), summing to 28 s.", "Its runs, timed or not, include those on the perfect crystal, and any on an element, but not those behind its hull of competing phases."]}}